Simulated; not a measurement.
{"formula": "Rb8I5Br3", "space_group": "R-3m", "property": "electric field gradients and quadrupole couplings", "method": {"name": "r²SCAN+rVV10", "program": "dft", "known_error": "In our tests on 74 crystals, 83 quadrupole couplings of various elements lay typically 10% from the measured ones, and within 25% four times in five, though small ones can be far off."}, "notes": ["The gradients are for atoms at rest. Vzz is the tensor's principal value of largest size. A coupling is the size of eQVzz/h, for the isotope's tabulated quadrupole moment Q (Stone, IAEA, INDC(NDS)-0833, 2021). A site's number counts its element's sites in the structure's order.", "Spin–orbit coupling is left out, which can move the gradients at and beside I. In our tests it moved some heavy elements' by next to nothing, and Bi's in Bi₂Se₃ by over half.", "The remaining notes are on the crystal's structure and ground state.", "The gap of a halide in r²SCAN+rVV10 is typically 25 to 35% too narrow, by our tests.", "With spin–orbit coupling a gap in r²SCAN+rVV10 is usually too narrow, so it needn't be nearer the real one than the gap without."], "caution": "Some of these results are doubtful; see the notes after them.", "values": {"sites": {"Rb1": {"Vzz_1e21_V_per_m2": 0.129, "asymmetry": 0.0, "isotope": "87Rb", "quadrupole_coupling_size_MHz": 0.418, "highest_NQR_line_MHz": 0.209}, "Rb2": {"Vzz_1e21_V_per_m2": -0.46, "asymmetry": 0.3, "isotope": "87Rb", "quadrupole_coupling_size_MHz": 1.49, "highest_NQR_line_MHz": 0.756}, "I1": {"Vzz_1e21_V_per_m2": -2.2, "asymmetry": 0.0, "isotope": "127I", "quadrupole_coupling_size_MHz": 36.5, "highest_NQR_line_MHz": 11.0}, "I2": {"Vzz_1e21_V_per_m2": 2.4, "asymmetry": 0.0, "isotope": "127I", "quadrupole_coupling_size_MHz": 40.0, "highest_NQR_line_MHz": 12.0}, "I3": {"Vzz_1e21_V_per_m2": 1.79, "asymmetry": 0.92, "isotope": "127I", "quadrupole_coupling_size_MHz": 29.7, "highest_NQR_line_MHz": 7.97}, "Br": {"Vzz_1e21_V_per_m2": 1.01, "asymmetry": 0.9, "Vzz_axis": "at 59° to its shortest bond (to Rb)", "isotope": "79Br", "quadrupole_coupling_size_MHz": 7.56, "highest_NQR_line_MHz": 4.26}}}, "structure": {"cell": {"a": 10.084, "c": 24.738}, "sites": [["Rb", "6c", 0, 0, 0.2557], ["Rb", "18h", 0.1626, 0.8374, 0.5874], ["I", "3a", 0, 0, 0], ["I", "3b", 0, 0, 0.5], ["I", "9d", 0.5, 0, 0.5], ["Br", "9e", 0.5, 0, 0]], "relaxed_in": "r²SCAN+rVV10", "starting_structure": "a calculated one from the Alexandria database"}, "ground_state": {"method": "r²SCAN+rVV10", "program": "dft", "energy_above_hull_meV_per_atom": 8, "magnetic_order": "none"}, "notes_on_the_results": {"notes": ["By Löwdin's projections, Br's p orbital along the axis of Vzz holds 1.93 electrons, and the two across it 1.93 each on average. These counts move charge from anions to cations, so they compare only between sites with like neighbours, and to about 0.03 electron. In our tests an imbalance of under 0.2 electron followed the gradient poorly.", "Where the asymmetry is near 1, Vzz's sign and axis say little."]}, "run_times": {"this_property": ["r²SCAN+rVV10 single point with electric field gradients (16 atoms, 4×4×4 k-mesh): 16 s on 16 vCPUs (Intel Xeon).", "r²SCAN+rVV10 single point (16 atoms, 4×4×4 k-mesh): 26 s on 16 vCPUs (Intel Xeon).", "Together these used 11 vCPU-minutes."]}}